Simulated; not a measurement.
{"formula": "Sr3Ir", "space_group": "Cmcm", "property": "relaxed structure and formation energy", "method": {"name": "r²SCAN+rVV10", "program": "our DFT code", "known_error": "On layered crystals in our tests, it missed measured formation enthalpies by 0.08 eV per atom and volumes by 1.9% on average. Its competing phases and elements may have used any of our builds. Put on one zero, their energies agreed within 0.13 meV per atom in nine of ten, but about one magnetic run in fifty ended in another state."}, "notes": ["A learned potential took the relaxation's first steps, and DFT finished it. No distortion of lower symmetry was looked for, except any that an order of spins or orbitals brings, so the crystal may be unstable against one.", "The values with spin–orbit coupling rest on a further run, with no atom moved. All the others leave it out. In our tests on six compounds, our DFT code and VASP differed by 0.01 eV per atom on average in the coupling's effect on the formation energy.", "The hull is built from a list of measured and predicted phases of these elements, in the same method. Most of those were relaxed by a learned potential and then loosely by DFT, which in a few left the potential's cell as it was.", "In our tests the cohesive energies of 22 transition metals missed by 0.4 eV per atom on average, and a compound carries its elements' errors in proportion.", "The states at the Fermi level are averaged over about 0.1 eV.", "A label such as Sr1 counts that element's sites, in the structure's order."], "caution": "Some of these results are doubtful; see the notes after them.", "structure": {"cell": {"a": 4.272, "b": 13.705, "c": 9.775}, "sites": [["Sr", "4c", 0, 0.0877, 0.25], ["Sr", "8f", 0, 0.3456, 0.071], ["Ir", "4c", 0, 0.7409, 0.25]], "relaxed_in": "r²SCAN+rVV10", "before_relaxation": {"source": "a calculated one from the Open Quantum Materials Database", "space_group": "Cmcm", "cell": {"a": 4.326, "b": 13.637, "c": 9.871}, "sites": [["Sr", "4c", 0, 0.0852, 0.25], ["Sr", "8f", 0, 0.3459, 0.0699], ["Ir", "4c", 0, 0.7407, 0.25]]}}, "values": {"formation_energy_eV_per_atom": -0.14, "energy_above_hull_meV_per_atom": 39, "cohesive_energy_eV_per_atom": 3.5, "band_gap_eV": 0.0, "states_at_fermi_level_per_eV_per_atom": 0.58, "unenhanced_sommerfeld_coefficient_mJ_per_K2_per_mol_of_atoms": 1.37, "density_g_per_cm3": 5.28, "volume_Å3_per_atom": 35.76, "magnetic_order": "none", "formation_energy_with_spin_orbit_eV_per_atom": -0.112, "band_gap_with_spin_orbit_eV": 0.0, "states_at_fermi_level_with_spin_orbit_per_eV_per_atom": 0.6, "dimensions_of_bonding": 2, "is_polar": false, "nearest_neighbours_Å": {"Sr–Ir": 3.0}, "neighbours": {"Sr1": "2 Ir at 3.00 Å (91° apart) and 6 Sr (4 at 3.90 and 2 at 3.94 Å)", "Sr2": "3 Ir (2 at 3.11 and 1 at 3.35 Å) and 6 Sr at 3.50 to 3.94 Å", "Ir": "8 Sr (2 at 3.00, 4 at 3.11 and 2 at 3.35 Å)"}, "lowest_mixture_of_other_formulas": [{"formula": "Sr6Ir", "space_group": "Pnma", "share_of_atoms": 0.7, "formation_energy_eV_per_atom": -0.128, "structure_is_from": "Alexandria"}, {"formula": "SrIr", "space_group": "P6_3/mmc", "share_of_atoms": 0.3, "formation_energy_eV_per_atom": -0.297, "structure_is_by_analogy": true}], "energy_above_that_mixture_meV_per_atom": 39}, "notes_on_the_results": {"notes": ["The strongest bonds, judged by their lengths, form layers, and the shortest contact between those is Sr–Sr at 4.32 Å.", "The formation energy is relative to fcc Sr (ferromagnetic in r²SCAN+rVV10, unlike the real metal; the moments lower that metal by about 8 meV per Sr atom) and fcc Ir.", "Learned potentials relaxed some other structures of this formula and put them higher, and DFT didn't calculate them. The nearest are in space groups P6_3cm and P6_3/mmc, and are estimated to lie about 110 and 130 meV per atom higher.", "The relaxed crystal is itself among the listed phases, one from OQMD.", "No moments survive from a start with parallel spins. The first, coarse run had moments, which died in the relaxation.", "The Sr–Sr contact of 4.32 Å isn't counted as a bond, but is at most 5% longer than the bonds in Sr metal, so the crystal's bonding may well be three-dimensional after all."]}, "run_times": {"relaxation_and_ground_state": ["The learned potential PET-MAD, first guess at the structure, which DFT may not use (8 atoms): 16 s on 4 vCPUs (AMD EPYC).", "Our DFT code, r²SCAN+rVV10 single point, 3 runs (8 atoms): from 11 s (120 k-points, light settings) to 75 s (48 k-points, spin-polarised) on 4 vCPUs (AMD EPYC), summing to 1.9 min.", "Our DFT code, r²SCAN+rVV10 relaxation, 3 runs (8 atoms): from 16 s (324 k-points, 4 steps) to 25 s (144 k-points, spin-polarised, 6 steps) on 16 vCPUs (AMD EPYC), summing to 66 s.", "Our DFT code, r²SCAN+rVV10 single point with band energies (8 atoms, 162 k-points, bands at 166 k-points): 15 s on 16 vCPUs (AMD EPYC).", "Our DFT code, r²SCAN+rVV10 single point with density of states (8 atoms, 81 k-points, 648-point k-mesh for the density of states): 10 s on 16 vCPUs (AMD EPYC).", "Our DFT code, r²SCAN+rVV10+SOC single point with density of states (8 atoms, 81 k-points, 648-point k-mesh for the density of states): 39 s on 16 vCPUs (AMD EPYC).", "Together these used 43 vCPU-minutes."]}}